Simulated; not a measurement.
{"formula": "GaAl11", "space_group": "P6/mmm", "property": "orbital make-up of the electronic states", "method": {"name": "r²SCAN, with Löwdin's projections of the states", "program": "our DFT code", "known_error": "In our tests on 61 crystals, our DFT code and VASP agreed within 0.05 eV on a centre and 1 point on a share nine times in ten, but another choice of orbitals often changes a share by 10 to 60% of itself, and typically moves a centre by 0.1 eV, or by 0.3 for an early metal's d and 0.7 for a metal's p."}, "notes": ["Our DFT code projects the states on free atoms' orbitals, made orthogonal by Löwdin's method, and our own script averages over energy, so counts and shares are approximate.", "A shell's centre is the mean energy of the middle 80% of its filled states, over all its element's atoms, and its marks are the means around their 10% and 90% points. Its count includes its share of the bonds, so a formally empty shell has one too.", "Energies are from the Fermi level, and states are counted down to −17 eV. A shell may have gaps between its marks, so its centre is a mean and needn't be a level. Weight in a distant band can pull a mark far out, and the centre too.", "Densities of states are of both spins, and are converged to about 5%, except beside narrow peaks and in dips. Those at the Fermi level are averaged over about 0.1 eV, so beside a steep edge they take in its tail.", "The rest of the states lies in shells that aren't named, such as most elements' outer s, or in no orbital, as between the atoms."], "structure": {"cell": {"a": 9.01, "c": 2.827}, "sites": [["Ga", "1a", 0, 0, 0], ["Al", "2c", "1/3", "2/3", 0], ["Al", "3f", 0.5, 0, 0], ["Al", "6m", 0.1758, 0.3516, 0.5]], "relaxed_in": "r²SCAN", "starting_structure": "a calculated one from the Alexandria database"}, "values": {"filled_shells": {"Ga 4s": {"electrons_per_atom": 1.3, "centre_eV": -5.04, "lower_mark_eV": -9.6, "upper_mark_eV": -1.1}, "Ga 4p": {"electrons_per_atom": 1.9, "centre_eV": -4.05, "lower_mark_eV": -8.6, "upper_mark_eV": -0.7}, "Al 3p": {"electrons_per_atom": 2.0, "centre_eV": -4.49, "lower_mark_eV": -9.0, "upper_mark_eV": -0.8}}, "states_at_the_fermi_level_per_eV_per_atom": 0.39, "mean_states_per_eV_per_atom_in_ranges_from_the_fermi_level": {"−1.5 to 0 eV": 0.37, "−0.3 to 0 eV": 0.4, "0 to 0.3 eV": 0.36, "0 to 1.5 eV": 0.4}, "shares_at_the_fermi_level_percent": {"Al 3p": 61, "Ga 4p": 5, "Ga 4s": 3, "the rest": 31}, "states_at_the_fermi_level_per_eV_per_atom_of_its_element": {"Ga 4s": 0.12, "Ga 4p": 0.26, "Al 3p": 0.26}}, "ground_state": {"method": "r²SCAN", "program": "our DFT code", "energy_above_hull_meV_per_atom": 117, "magnetic_order": "none"}, "notes_on_the_results": {"notes": ["Within 1.5 eV of the Fermi level the density of states, per eV and atom and averaged over about 0.1 eV, is highest (0.47) at +0.75 eV. Within 1.5 eV of the Fermi level it is lowest (0.32) at −0.85 eV."]}, "run_times": {"this_property": ["Our DFT code, r²SCAN single point with density of states (12 atoms, 325 k-points, 1,863-point k-mesh for the density of states): 15 s on 16 vCPUs (Intel Xeon)."]}}